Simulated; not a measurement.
{"formula": "Sc2Co3Si", "space_group": "R-3m", "property": "optical response and colour of a metal", "method": {"name": "r²SCAN", "program": "dft", "known_error": "In our tests on 21 metals, its reflectance near 633 nm missed the measured one by 4 percentage points in the median, but by 19 to 28 in copper, TiN and AuAl₂, and in an earlier test by 38 in VN."}, "notes": ["The spectrum is that of independent particles, without local fields or spin–orbit coupling. The free electrons' damping isn't calculated, but taken as 0.1 eV. The transitions between bands are smeared by 0.1 eV, and their lifetimes, which would smooth peaks and dips, are left out.", "A reflectance is a flat surface's at normal incidence, and the colour is that of its mirror reflection in daylight. They and ε are means over polarisations. The film is free-standing and has that mean ε, and the sunlight is AM1.5G. The sphere is far smaller than the wavelength, and a value for a range is a mean over photon energy.", "These are the figures of the magnetic order that is given, and can change much with that order. The plasma energy and colour can be far off if the moments are false.", "The lowest plasmon is taken as the first energy at which ε₁ rises through zero with an ε₂ under 2, or under 5 if that zero is sharp. The strongest peak of energy loss can lie far higher. Over 8 eV ε₁ often grazes zero, so the plasmon can be many eV wide, and another zero could have counted. Its energy hasn't been tested against measurement.", "The remaining notes are on the crystal's structure and ground state.", "r²SCAN puts the magnetic metals Cr, Fe and Co too low in energy beside many of their compounds, so one that has been made can seem unstable, most of all where that element is among its competing phases.", "r²SCAN can give a metal moments that are too large, or that the real one lacks, and can choose the wrong order."], "caution": "The crystal's structure or ground state is in some doubt; see the notes after the results.", "structure": {"cell": {"a": 4.948, "c": 11.641}, "sites": [["Sc", "6c", 0, 0, 0.3775], ["Co", "9d", 0.5, 0, 0.5], ["Si", "3a", 0, 0, 0]], "relaxed_in": "r²SCAN", "starting_structure": "a guess, made by putting other elements into a known structure and scaling its cell"}, "values": {"unscreened_plasma_energy_of_free_electrons_eV": 3.6, "least_unscreened_plasma_energy_over_polarisations_eV": 3.03, "polarisation_of_plasmon_and_onset": "along c", "lowest_plasmon_eV": 16.51, "interband_onset_eV": null, "reflectance_percent": {"450 nm": 50, "550 nm": 54, "633 nm": 60, "650 nm": 61}, "permittivity_at_633_nm": {"ε1": -5.4, "ε2": 20}, "interband_ε2": {"0.5 eV": 82, "0.75 eV": 57, "1 eV": 38, "1.25 eV": 33, "1.5 eV": 29, "2 eV": 19, "3 eV": 12, "5 eV": 8.1}, "plasmonic_quality_−ε1/ε2_at_633_nm": 0.28, "colour_CIELAB": {"L*": 79, "a*": 2, "b*": 4, "C*": 5}, "sunlight_absorbed_by_an_opaque_piece_percent": 40, "daylight_through_a_10_nm_film_percent": 26, "width_of_hyperbolic_range_eV": 0.0, "absorption_of_a_small_sphere_in_water_um2_per_um3": {"400 to 700 nm": 17, "700 to 1350 nm": 4.3}, "mean_interband_ε2_from_800_to_2500_nm": 45}, "ground_state": {"method": "r²SCAN", "program": "dft", "energy_above_hull_meV_per_atom": 37, "magnetic_order": "ferromagnetic"}, "notes_on_the_results": {"notes": ["The free electrons' plasma energy is 3.60 eV (3.0 across c and 4.5 along c). The plasmon is given for light polarised along c, where the crystal conducts best. That polarisation's ε₁ first rises through zero at 3.13 eV, but with an ε₂ of 11 that is too damped to count as a plasmon. The lowest zero that is sharp, or has little loss, is the plasmon at 16.51 eV.", "Up to 8 eV, the mean ε₂ of the transitions between bands has a local peak of 82 at 0.5 eV. For light polarised along c, the ε₂ of the transitions between bands is already over 1 at 0.3 eV, the lowest energy that is looked at, so no onset is given. A clear window, in which it stays under 1 just above the plasmon, is looked for only where the plasmon lies under 5 eV.", "At 633 nm, depending on the polarisation, it reflects 57% across c and 65% along c, a contrast of 7 points by the unrounded values.", "The absorption of a small sphere of it in water has no strong, clear peak between 0.5 and 5 eV, but rises to 60 μm² per μm³ by 5 eV. The sphere's plasmon needs ε₁ near −3.5 and a small ε₂.", "From 0.50 eV to 1.66 eV, ε₁ is negative for one polarisation and positive for another, and that is the widest of several such stretches. But to count as hyperbolic it has to be larger in size than ε₂ in both, and no such range is 0.05 eV wide. Within that stretch it comes nearest at 1.11 eV, where ε is 4.9 + 34i across c and −23 + 41i along c.", "The remaining notes are on the crystal's structure and ground state.", "Another structure of this formula, one from the Materials Project in space group P6_3/mmc, lies 22 meV per atom below the crystal."]}, "run_times": {"this_property": ["r²SCAN single point with independent-particle optics (6 atoms, 1,568 k-points, 784-point k-mesh for the optics, 94 bands, k·p interpolation between the k-points, spin-polarised): 3.6 min on 4 vCPUs (Intel Xeon)."]}}